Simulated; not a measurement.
{"formula": "Li4ZnCl6", "space_group": "Cc", "property": "relaxed structure and formation energy", "method": {"name": "r²SCAN", "program": "dft", "known_error": "On oxides and halides in our tests, it missed measured formation enthalpies by 0.07 eV per atom and volumes by 1% on average. Its competing phases and elements may have used any of our builds. Put on one zero, their energies agreed within 0.13 meV per atom in nine of ten, but about one magnetic run in fifty ended in another state."}, "notes": ["A learned potential took the relaxation's first steps, and DFT finished it. No distortion of lower symmetry was looked for, except any that an order of spins or orbitals brings, so the crystal may be unstable against one.", "The hull is built from a list of measured and predicted phases of these elements, in the same method. Most of those were relaxed by a learned potential and then loosely by DFT, which in a few left the potential's cell as it was.", "A label such as Li1 counts that element's sites, in the structure's order.", "The formation energy is relative to bcc Li, hcp Zn and Cl₂ molecules.", "Our list of phases has no other structure of this formula, so none was compared.", "The gap of a halide in r²SCAN is typically 25 to 35% too narrow, by our tests."], "structure": {"cell": {"a": 11.684, "b": 7.05, "c": 12.239, "beta": 107.24}, "sites": [["Li", "4a", 0, 0.0441, 0], ["Li", "4a", 0.1508, 0.3852, 0.5321], ["Li", "4a", 0.1723, 0.1569, 0.8286], ["Li", "4a", 0.3366, 0.2431, 0.1728], ["Zn", "4a", 0.4105, 0.2732, 0.7551], ["Cl", "4a", 0.0328, 0.2164, 0.6403], ["Cl", "4a", 0.0948, 0.1611, 0.3704], ["Cl", "4a", 0.1615, 0.2769, 0.0108], ["Cl", "4a", 0.3003, 0.4913, 0.3012], ["Cl", "4a", 0.3508, -0.0015, 0.8142], ["Cl", "4a", 0.3612, 0.2674, 0.5653]], "relaxed_in": "r²SCAN", "before_relaxation": {"source": "a calculated one from the Alexandria database", "space_group": "Cc", "cell": {"a": 11.897, "b": 7.214, "c": 12.376, "beta": 107.78}, "sites": [["Li", "4a", 0, 0.0392, 0], ["Li", "4a", 0.1512, 0.3938, 0.5321], ["Li", "4a", 0.1633, 0.1377, 0.8269], ["Li", "4a", 0.3385, 0.2364, 0.1692], ["Zn", "4a", 0.4074, 0.2779, 0.7556], ["Cl", "4a", 0.0341, 0.2227, 0.6394], ["Cl", "4a", 0.0943, 0.1713, 0.3714], ["Cl", "4a", 0.1601, 0.271, 0.0073], ["Cl", "4a", 0.3116, 0.4746, 0.3022], ["Cl", "4a", 0.3429, 0.0067, 0.808], ["Cl", "4a", 0.3603, 0.2802, 0.5654]]}}, "values": {"formation_energy_eV_per_atom": -1.845, "energy_above_hull_meV_per_atom": 41, "cohesive_energy_eV_per_atom": 3.26, "band_gap_eV": 5.72, "gap_is_direct": true, "least_direct_gap_eV": 5.72, "density_g_per_cm3": 2.11, "volume_Å3_per_atom": 21.88, "magnetic_order": "none", "dimensions_of_bonding": 3, "is_polar": true, "nearest_neighbours_Å": {"Zn–Cl": 2.22, "Li–Cl": 2.4}, "neighbours": {"Li1": "5 Cl at 2.41 to 2.84 Å [LiCl₅ trigonal bipyramid]", "Li2": "4 Cl at 2.40 to 2.51 Å [LiCl₄, with angles of 86 to 126°]", "Li3": "5 Cl (4 at 2.42 to 2.53 and 1 at 2.97 Å) [LiCl₅ trigonal bipyramid]", "Li4": "4 Cl (2 at 2.40, 1 at 2.46 and 1 at 2.47 Å) [LiCl₄, with angles of 92 to 122°]", "Zn": "4 Cl at 2.22 to 2.27 Å [ZnCl₄ tetrahedron, angles 102 to 124°]", "Cl1": "4 Li at 2.43 to 2.48 Å", "Cl2": "1 Zn at 2.24 Å and 3 Li (1 at 2.46, 1 at 2.53 and 1 at 2.62 Å)", "Cl3": "4 Li (2 at 2.40, 1 at 2.42 and 1 at 2.47 Å)", "Cl4": "1 Zn at 2.27 Å and 3 Li (1 at 2.47, 1 at 2.84 and 1 at 2.97 Å)", "Cl5 and Cl6": "1 Zn at 2.22 to 2.25 Å and 2 Li at 2.40 to 2.51 Å"}, "shortest_distances_of_other_pairs_Å": {"Li–Zn": 3.27, "Li–Li": 3.4}, "lowest_mixture_of_other_formulas": [{"formula": "Li2ZnCl4", "space_group": "Fd-3m", "share_of_atoms": 0.636, "formation_energy_eV_per_atom": -1.779, "structure_is_from": "the Materials Project"}, {"formula": "LiCl", "space_group": "Fm-3m", "share_of_atoms": 0.364, "formation_energy_eV_per_atom": -2.071, "structure_is_from": "the Materials Project"}], "energy_above_that_mixture_meV_per_atom": 41}, "notes_on_the_results": {"notes": ["Through its 4 to 5 Cl, each Li shares edges with 0 to 2 Li and 0 to 1 Zn, and corners with 7 to 9 Li (Li–Cl–Li 94 to 148°) and 1 to 2 Zn. Through its 4 Cl, Zn shares edges with 2 Li, and corners with 6 Li.", "No moments survive from a start with parallel spins.", "The band gap is direct, at Γ."]}, "run_times": {"relaxation_and_ground_state": ["The learned potential PET-MAD, first guess at the structure, which DFT may not use (22 atoms): 14 s on 4 vCPUs (AMD EPYC).", "r²SCAN single point, 2 runs (22 atoms): 5 s (24 k-points, spin-polarised) and 13 s (96 k-points) on 16 vCPUs.", "r²SCAN relaxation (22 atoms, 24 k-points, 6 steps): 25 s on 16 vCPUs (Intel Xeon).", "r²SCAN single point with band energies (22 atoms, 24 k-points, bands at 54 k-points): 20 s on 16 vCPUs (Intel Xeon).", "r²SCAN single point with band energies (22 atoms, 24 k-points, bands at 5 k-points): 22 s on 4 vCPUs (Intel Xeon).", "Together these used 19 vCPU-minutes."]}}